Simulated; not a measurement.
{"series": "Guests as interstitials at the coincidence interface of Si-terminated CoSi2(111) with N-terminated wurtzite AlN(000-1)", "what_changes": "the guest", "about": "These values are gathered from the members' own records, and the series may have further members that aren't given here. A pair of members is compared in the methods that have both. The methods disagree on it if two put it in opposite orders, each by more than any stated margin, and it's otherwise too close to tell if one is within that margin. Signs are counted likewise. A percentage is null where the mean size is within the margin. Agreement between methods doesn't show that they're right.", "quantities": [{"quantity": "segregation energy, in eV: the guest's lowest form at the interface less its lowest in the bulk, so negative where it's bound", "methods_and_checks": [{"for": ["H as an interstitial", "B as an interstitial", "C as an interstitial", "O as an interstitial"], "about": "r²SCAN relaxations, from a learned potential's search, with the other methods as single points on those structures, scaled to their own lattices. They're at 0 K, with one guest in a small periodic cell. A guest is kept to its named sort of site, in the bulk too, though it may prefer another. In our tests on 6 cases at interfaces, twice the area moved the lowest segregation energy by 0.04 eV on average (8% of the mean size, and at most 0.11 eV), and the change in the work of separation by 0.07 eV on average (8% of the mean size, and at most 0.18 eV). Harder searches on other potentials found a form over 0.05 eV lower, in the bulk or at the interface, in none of 20 random cases, and on the faces in 4 of 20. None of those tests had a compound wire or SiO2. An added guest in a conducting compound has many forms. Too few measurements could be compared to pass or fail our segregation energies at interfaces. Against the only one, a loosely measured enthalpy at Al's interface with Al₂O₃, r²SCAN bound the guest too weakly, by 57% of the measured size."}, {"for": ["N as an interstitial", "F as an interstitial"], "about": "r²SCAN relaxations, from a learned potential's search, with the other methods as single points on those structures, scaled to their own lattices. They're at 0 K, with one guest in a small periodic cell. A guest is kept to its named sort of site, in the bulk too, though it may prefer another. In our tests on 6 cases at interfaces, twice the area moved the lowest segregation energy by 0.04 eV on average (8% of the mean size, and at most 0.11 eV), and the change in the work of separation by 0.07 eV on average (8% of the mean size, and at most 0.18 eV). Harder searches on other potentials found a form over 0.05 eV lower, in the bulk or at the interface, in none of 20 random cases, and on the faces in 4 of 20. None of those tests had a compound wire or SiO2. An added guest in a conducting compound has many forms. The perfect crystal's energy, from which a segregation energy counts, is corrected to a cell of 324 sites, by r²SCAN's change there, in every method. Too few measurements could be compared to pass or fail our segregation energies at interfaces. Against the only one, a loosely measured enthalpy at Al's interface with Al₂O₃, r²SCAN bound the guest too weakly, by 57% of the measured size."}], "members": [{"member": "H as an interstitial", "r²SCAN": -1.24, "PBEsol": -1.04, "RPBE": -1.29}, {"member": "B as an interstitial", "note": "In a form that counts in the perfect crystal, the pushed Co atom lies 4.7 Å from the guest. So they're nearly two separate defects, which in our tests of CoSi2 gained nothing by parting further. A form that counts at the interface moves three or more of the host's atoms by over 0.6 Å in this narrow cell, so its energy may depend on the coverage. ", "r²SCAN": -1.03, "PBEsol": -0.94, "RPBE": -1.21}, {"member": "C as an interstitial", "note": "In a form that counts in the perfect crystal, the pushed Co atom lies 4.7 Å from the guest. So they're nearly two separate defects, which in our tests of CoSi2 gained nothing by parting further.", "r²SCAN": -1.97, "PBEsol": -1.6, "RPBE": -1.99}, {"member": "N as an interstitial", "r²SCAN": -2.47, "PBEsol": -2.05, "RPBE": -2.29}, {"member": "O as an interstitial", "note": "A form at the interface that relaxed about 0.5 eV lower isn't counted, since in it the materials mixed. In r²SCAN, at the interface, the final single point has forces of up to 0.26 eV/Å, so the form may lie somewhat lower. In PBEsol, at the interface, there's no value. Another form or spin state lies over 0.05 eV below r²SCAN's lowest there, in that method.", "r²SCAN": -2.17, "RPBE": -1.96}, {"member": "F as an interstitial", "r²SCAN": -1.85, "PBEsol": -1.54, "RPBE": -1.72}], "agreement": {"margin": 0.05, "all methods": {"on_each_member's_sign": {"agree": 6, "disagree": 0}, "on_each_pair's_order": {"agree": 14, "disagree": 0, "too_close_to_tell": 1}}, "RPBE against r²SCAN": {"on_each_member's_sign": {"agree": 6, "disagree": 0}, "on_each_pair's_order": {"agree": 14, "disagree": 0, "too_close_to_tell": 1}, "mean_difference": 0.045, "mean_absolute_difference_as_percent_of_the_mean_size": 7.2, "mean_absolute_difference_in_changes_between_members_as_percent_of_their_mean_size": 27.6}, "PBEsol against r²SCAN": {"on_each_member's_sign": {"agree": 5, "disagree": 0}, "on_each_pair's_order": {"agree": 10, "disagree": 0}, "mean_difference": 0.278, "mean_absolute_difference_as_percent_of_the_mean_size": 16.2, "mean_absolute_difference_in_changes_between_members_as_percent_of_their_mean_size": 23.0}}}, {"quantity": "change in the ideal work of separation, in eV for each guest, when the interface is parted into two free faces, with the guest on the face of the wire", "methods_and_checks": ["r²SCAN relaxations, from a learned potential's search, with the other methods as single points on those structures, scaled to their own lattices. They're at 0 K, with one guest in a small periodic cell. A guest is kept to its named sort of site, in the bulk too, though it may prefer another. In our tests on 6 cases at interfaces, twice the area moved the lowest segregation energy by 0.04 eV on average (8% of the mean size, and at most 0.11 eV), and the change in the work of separation by 0.07 eV on average (8% of the mean size, and at most 0.18 eV). Harder searches on other potentials found a form over 0.05 eV lower, in the bulk or at the interface, in none of 20 random cases, and on the faces in 4 of 20. None of those tests had a compound wire or SiO2. An added guest in a conducting compound has many forms. This sort missed its lab check, of the sign of a guest's effect on adhesion. With the guest in the lowest form that counted on either face, r²SCAN (in some cases r²SCAN+rVV10) had the right sign in 12 of 13 cases where it lowers a measured adhesion, and in 6 of 11 where it raises one (3 of 11 before we found values on oxides' faces unsound, and stopped counting them). With the guest kept on the wire's face those were 9 of 13 and 9 of 11. Most of the measurements are loose, and a bare face can be far more reactive than a real one."], "members": [{"member": "H as an interstitial", "note": "In r²SCAN, PBEsol and RPBE, on the faces, the cell without the guest is magnetic, and the guest can change its moments. The clean CoSi2 parts more easily within itself, so this isn't where the joint would break, and its own atoms may also gain by staying on the other face. ", "r²SCAN": -0.21, "PBEsol": -0.24, "RPBE": 0.01}, {"member": "B as an interstitial", "note": "In a form that counts in the perfect crystal, the pushed Co atom lies 4.7 Å from the guest. So they're nearly two separate defects, which in our tests of CoSi2 gained nothing by parting further. A form that counts at the interface moves three or more of the host's atoms by over 0.6 Å in this narrow cell, so its energy may depend on the coverage. In a form that counts on the faces, the pushed Co atom lies 4.7 Å from the guest. So they're nearly two separate defects, which may gain more by parting further than was allowed. In r²SCAN, PBEsol and RPBE, on the faces, the cell without the guest is magnetic, and the guest can change its moments. The clean CoSi2 parts more easily within itself, so this isn't where the joint would break, and its own atoms may also gain by staying on the other face. ", "r²SCAN": 0.01, "PBEsol": -0.01, "RPBE": 0.3}, {"member": "C as an interstitial", "note": "In a form that counts in the perfect crystal, the pushed Co atom lies 4.7 Å from the guest. So they're nearly two separate defects, which in our tests of CoSi2 gained nothing by parting further. In a form that counts on the faces, the pushed Co atom lies 4.7 Å from the guest. So they're nearly two separate defects, which may gain more by parting further than was allowed. In r²SCAN, PBEsol and RPBE, on the faces, the cell without the guest is magnetic, and the guest can change its moments. The clean CoSi2 parts more easily within itself, so this isn't where the joint would break, and its own atoms may also gain by staying on the other face. ", "r²SCAN": 0.68, "PBEsol": 0.43, "RPBE": 0.8}, {"member": "N as an interstitial", "note": "In r²SCAN, PBEsol and RPBE, on the faces, the cell without the guest is magnetic, and the guest can change its moments. The clean CoSi2 parts more easily within itself, so this isn't where the joint would break, and its own atoms may also gain by staying on the other face. ", "r²SCAN": 1.04, "PBEsol": 0.62, "RPBE": 0.88}, {"member": "F as an interstitial", "note": "A form on the faces that relaxed about 0.9 eV lower isn't counted, since in it the guest has sunk into the other material, or displaced one of its atoms. A form on the AlN that relaxed about 2.3 eV lower than the one given there isn't counted, since in it the guest has sunk into the other material, or displaced one of its atoms. In r²SCAN, PBEsol and RPBE, on the faces, the cell without the guest is magnetic, and the guest can change its moments. The clean CoSi2 parts more easily within itself, so this isn't where the joint would break, and its own atoms may also gain by staying on the other face. ", "r²SCAN": -1.36, "PBEsol": -1.58, "RPBE": -1.53}], "agreement": {"margin": 0.05, "all methods": {"on_each_member's_sign": {"agree": 3, "disagree": 0, "too_close_to_tell": 2}, "on_each_pair's_order": {"agree": 10, "disagree": 0}}, "PBEsol against r²SCAN": {"on_each_member's_sign": {"agree": 4, "disagree": 0, "too_close_to_tell": 1}, "on_each_pair's_order": {"agree": 10, "disagree": 0}, "mean_difference": -0.188, "mean_absolute_difference_as_percent_of_the_mean_size": 28.5, "mean_absolute_difference_in_changes_between_members_as_percent_of_their_mean_size": 17.9}, "RPBE against r²SCAN": {"on_each_member's_sign": {"agree": 3, "disagree": 0, "too_close_to_tell": 2}, "on_each_pair's_order": {"agree": 10, "disagree": 0}, "mean_difference": 0.06, "mean_absolute_difference_as_percent_of_the_mean_size": 29.1, "mean_absolute_difference_in_changes_between_members_as_percent_of_their_mean_size": 22.8}}}, {"quantity": "change in the ideal work of separation, in eV for each guest, when the interface is parted into two free faces, with the guest on the face of the other material", "methods_and_checks": ["r²SCAN relaxations, from a learned potential's search, with the other methods as single points on those structures, scaled to their own lattices. They're at 0 K, with one guest in a small periodic cell. A guest is kept to its named sort of site, in the bulk too, though it may prefer another. In our tests on 6 cases at interfaces, twice the area moved the lowest segregation energy by 0.04 eV on average (8% of the mean size, and at most 0.11 eV), and the change in the work of separation by 0.07 eV on average (8% of the mean size, and at most 0.18 eV). Harder searches on other potentials found a form over 0.05 eV lower, in the bulk or at the interface, in none of 20 random cases, and on the faces in 4 of 20. None of those tests had a compound wire or SiO2. An added guest in a conducting compound has many forms. This sort missed its lab check, of the sign of a guest's effect on adhesion. With the guest in the lowest form that counted on either face, r²SCAN (in some cases r²SCAN+rVV10) had the right sign in 12 of 13 cases where it lowers a measured adhesion, and in 6 of 11 where it raises one (3 of 11 before we found values on oxides' faces unsound, and stopped counting them). With the guest kept on the wire's face those were 9 of 13 and 9 of 11. Most of the measurements are loose, and a bare face can be far more reactive than a real one."], "members": [{"member": "H as an interstitial", "note": "In r²SCAN, PBEsol and RPBE, on the faces, the cell without the guest is magnetic, and the guest can change its moments. The clean CoSi2 parts more easily within itself, so this isn't where the joint would break, and its own atoms may also gain by staying on the other face. ", "r²SCAN": -2.14, "PBEsol": -2.32, "RPBE": -2.02}, {"member": "B as an interstitial", "note": "In a form that counts in the perfect crystal, the pushed Co atom lies 4.7 Å from the guest. So they're nearly two separate defects, which in our tests of CoSi2 gained nothing by parting further. A form that counts at the interface moves three or more of the host's atoms by over 0.6 Å in this narrow cell, so its energy may depend on the coverage. In a form that counts on the faces, the pushed Co atom lies 4.7 Å from the guest. So they're nearly two separate defects, which may gain more by parting further than was allowed. In r²SCAN, PBEsol and RPBE, on the faces, the cell without the guest is magnetic, and the guest can change its moments. The clean CoSi2 parts more easily within itself, so this isn't where the joint would break, and its own atoms may also gain by staying on the other face. ", "r²SCAN": -3.72, "PBEsol": -4.24, "RPBE": -3.38}, {"member": "C as an interstitial", "note": "In a form that counts in the perfect crystal, the pushed Co atom lies 4.7 Å from the guest. So they're nearly two separate defects, which in our tests of CoSi2 gained nothing by parting further. In a form that counts on the faces, the pushed Co atom lies 4.7 Å from the guest. So they're nearly two separate defects, which may gain more by parting further than was allowed. In r²SCAN, PBEsol and RPBE, on the faces, the cell without the guest is magnetic, and the guest can change its moments. The clean CoSi2 parts more easily within itself, so this isn't where the joint would break, and its own atoms may also gain by staying on the other face. ", "r²SCAN": -1.63, "PBEsol": -2.88, "RPBE": -1.93}, {"member": "N as an interstitial", "note": "In r²SCAN, PBEsol and RPBE, on the faces, the cell without the guest is magnetic, and the guest can change its moments. The clean CoSi2 parts more easily within itself, so this isn't where the joint would break, and its own atoms may also gain by staying on the other face. ", "r²SCAN": 1.05, "PBEsol": 0.25, "RPBE": -0.04}, {"member": "F as an interstitial", "note": "A form on the faces that relaxed about 0.9 eV lower isn't counted, since in it the guest has sunk into the other material, or displaced one of its atoms. A form on the AlN that relaxed about 2.3 eV lower than the one given there isn't counted, since in it the guest has sunk into the other material, or displaced one of its atoms. In r²SCAN, PBEsol and RPBE, on the faces, the cell without the guest is magnetic, and the guest can change its moments. The clean CoSi2 parts more easily within itself, so this isn't where the joint would break, and its own atoms may also gain by staying on the other face. ", "r²SCAN": 0.03, "PBEsol": -0.02, "RPBE": -0.26}], "agreement": {"margin": 0.05, "all methods": {"on_each_member's_sign": {"agree": 3, "disagree": 0, "too_close_to_tell": 2}, "on_each_pair's_order": {"agree": 9, "disagree": 1}}, "PBEsol against r²SCAN": {"on_each_member's_sign": {"agree": 4, "disagree": 0, "too_close_to_tell": 1}, "on_each_pair's_order": {"agree": 9, "disagree": 1}, "mean_difference": -0.56, "mean_absolute_difference_as_percent_of_the_mean_size": 32.7, "mean_absolute_difference_in_changes_between_members_as_percent_of_their_mean_size": 25.8}, "RPBE against r²SCAN": {"on_each_member's_sign": {"agree": 3, "disagree": 0, "too_close_to_tell": 2}, "on_each_pair's_order": {"agree": 10, "disagree": 0}, "mean_difference": -0.244, "mean_absolute_difference_as_percent_of_the_mean_size": 25.0, "mean_absolute_difference_in_changes_between_members_as_percent_of_their_mean_size": 28.0}}}]}